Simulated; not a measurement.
{"formula": "Mn(OH)Br", "space_group": "P6_3mc", "property": "relaxed structure and formation energy", "method": {"name": "r²SCAN+U+rVV10 (U = 1.7 eV on Mn)", "program": "dft", "known_error": "On oxides and halides with a U in our tests, it missed measured formation enthalpies by 0.03 eV per atom and volumes by 2% on average. Its competing phases and elements may have used any of our builds. Put on one zero, their energies agreed within 0.13 meV per atom in nine of ten, but about one magnetic run in fifty ended in another state."}, "notes": ["A learned potential took the relaxation's first steps, and DFT finished it. No distortion of lower symmetry was looked for, except any that an order of spins or orbitals brings, so the crystal may be unstable against one.", "The hull is built from a list of measured and predicted phases of these elements, in the same method. Most of those were relaxed by a learned potential and then loosely by DFT, which in a few left the potential's cell as it was.", "The energies of the metals with a U, and of O₂, F₂ and Cl₂, each have a shift that is fitted to measured formation enthalpies.", "The formation energy leaves out zero-point energy, which matters with so much hydrogen.", "In our tests on oxides of divalent Mn or Ni, the gap in r²SCAN with a U was mostly too narrow, by up to 1.8 eV.", "r²SCAN+U+rVV10 can choose the wrong magnetic order, or give one to a crystal that really has none."], "caution": "Some of these results are doubtful; see the notes after them.", "structure": {"cell": {"a": 3.596, "c": 10.462}, "sites": [["Mn", "2b", "1/3", "2/3", 0], ["O", "2a", 0, 0, 0.0676], ["H", "2a", 0, 0, 0.1604], ["Br", "2b", "1/3", "2/3", 0.326]], "relaxed_in": "r²SCAN+U+rVV10 (U = 1.7 eV on Mn)", "before_relaxation": {"source": "a calculated one from the Alexandria database", "space_group": "P6_3mc", "cell": {"a": 3.636, "c": 10.988}, "sites": [["Mn", "2b", "1/3", "2/3", 0], ["O", "2a", 0, 0, 0.0704], ["H", "2a", 0, 0, 0.1597], ["Br", "2b", "1/3", "2/3", 0.3354]]}}, "values": {"formation_energy_eV_per_atom": -1.4, "energy_above_hull_meV_per_atom": 36, "band_gap_eV": 2.83, "gap_is_direct": true, "least_direct_gap_eV": 2.83, "density_g_per_cm3": 4.3, "volume_Å3_per_atom": 14.65, "magnetic_order": "antiferromagnetic", "kind_of_order_is_decided_in_this_method": true, "net_moment_μB_per_formula_unit": 0.0, "dimensions_of_bonding": 2, "is_polar": true, "nearest_neighbours_Å": {"O–H": 0.97, "Mn–O": 2.19, "H–Br": 2.7}, "neighbours": {"Mn": "3 O at 2.19 Å and 3 Br at 2.76 Å [MnO₃Br₃ octahedron, angles 81 to 110°; 1 more Br at 3.41 Å]", "O": "1 H at 0.97 Å and 3 Mn at 2.19 Å", "H": "1 O at 0.97 Å, facing 3 Br at 2.70 Å (O–H···Br 130°)", "Br": "3 H at 2.70 Å (bonded to other atoms) and 3 Mn at 2.76 Å"}, "shortest_distances_of_other_pairs_Å": {"Mn–Mn": 3.6}, "lowest_mixture_of_other_formulas": [{"formula": "Mn(OH)2", "space_group": "P-3m1", "share_of_atoms": 0.625, "formation_energy_eV_per_atom": -1.465, "structure_is_from": "the Materials Project"}, {"formula": "MnBr2", "space_group": "P-3m1", "share_of_atoms": 0.375, "formation_energy_eV_per_atom": -1.259, "structure_is_from": "the Materials Project"}], "energy_above_that_mixture_meV_per_atom": -12}, "notes_on_the_results": {"notes": ["Through its 3 O and 3 Br, Mn shares edges with 6 Mn.", "The strongest bonds, judged by their lengths, form layers, and the shortest contact between those is H–Br at 2.70 Å. Between atoms other than H it is O–Br at 3.41 Å.", "The formation energy is relative to Mn's fitted energy, O₂'s fitted energy, H₂ molecules and solid Br₂.", "The crystal lies 36 meV per atom above another structure of this formula, one from our own calculations in space group C2/m. That structure has a formation energy of −1.435 eV per atom and 15.4 Å³ per atom, and is listed with 8 atoms in its primitive cell. On its own mesh of k-points, that structure's gap is 2.9 eV in r²SCAN+U+rVV10 (a full calculation may find another magnetic order, and a gap that differs by about 1 eV).", "In rougher runs, whose k-points may differ, another magnetic order lies only 1.0 meV per Mn above the one that is given, and has a gap in r²SCAN+U+rVV10 that is about 0.3 eV wider.", "Occupations of the d shells' natural orbitals, out of 1 for each spin, with U = 1.7 eV on Mn: Mn, majority 1.00 × 3, 0.99 × 2 and minority 0.08 × 2, 0.03, 0.02 × 2.", "The band gap is direct, at Γ. The valence bands are as high at A, to within 0.01 eV."]}, "run_times": {"relaxation_and_ground_state": ["The learned potential PET-OMat, first guess at the structure, which DFT may not use (8 atoms): 10 s on 4 vCPUs (AMD EPYC).", "r²SCAN+U+rVV10 single point, 8 runs (spin-polarised): from 11 s (8 atoms, 72 k-points, light settings) to 21 s (16 atoms, 36 k-points, light settings) on 4 vCPUs (Intel Xeon), summing to 2.0 min.", "r²SCAN+U+rVV10 single point, 2 runs (32 atoms, 24 k-points, spin-polarised, light settings): 5 to 7 s each on 16 vCPUs (AMD EPYC).", "r²SCAN+U+rVV10 relaxation (8 atoms, 147 k-points, spin-polarised, 7 steps): 31 s on 4 vCPUs (Intel Xeon).", "r²SCAN+U+rVV10 relaxation, 4 runs (spin-polarised): from 9 s (8 atoms, 484 k-points, 2 steps) to 1.8 min (32 atoms, 144 k-points, 6 steps) on 16 vCPUs (Intel Xeon), summing to 2.5 min.", "r²SCAN+U+rVV10 single point with band energies, 2 runs (8 atoms, 576 k-points, spin-polarised): 10 s (bands at 8 k-points) and 17 s (bands at 69 k-points) on 16 vCPUs (Intel Xeon).", "Together these used 62 vCPU-minutes."]}}